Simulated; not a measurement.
{"formula": "PdIrO4", "space_group": "I4_1md", "property": "altermagnetism and spin splitting", "method": {"name": "r²SCAN", "program": "The DFT code and BoltzTraP2 26.3.1", "known_error": "Its classing of a given order agreed with a second analysis for all 137 antiferromagnets in our tests, and r²SCAN overstated the largest splitting by 40% in the one metal that we set against photoemission (Yang et al., arXiv:2405.12575)."}, "notes": ["These values belong to the calculated collinear order, which may well not be the real one, and another order would have others.", "The remaining notes are on the crystal's structure and ground state.", "Without a U, r²SCAN can turn an insulating oxide or halide with moments into a metal.", "r²SCAN can give a metal moments that are too large, or that the real one lacks, and can choose the wrong order."], "caution": "The crystal's structure or ground state is in some doubt; see the notes after the results.", "structure": {"cell": {"a": 6.399, "c": 6.299}, "sites": [["Pd", "4a", 0, 0, 0], ["Ir", "4a", 0, 0, 0.4983], ["O", "8b", 0, 0.1898, 0.2525], ["O", "8b", 0, 0.1982, 0.7433]], "relaxed_in": "r²SCAN", "starting_structure": "a calculated one from the Alexandria database"}, "values": {"is_altermagnet": true, "largest_spin_moment_within_a_sphere_μB": 0.28, "wave_type": "d", "mean_splitting_in_the_top_1_eV_of_filled_states_eV": 0.07, "mean_splitting_in_the_bottom_1_eV_of_empty_states_eV": 0.047, "largest_splitting_in_those_filled_states_eV": 0.367, "largest_spin_polarisation_of_a_current_percent": null, "is_clearly_below_other_sorts_of_order": null, "best_other_order_less_best_altermagnet_meV_per_magnetic_atom": 4.5}, "ground_state": {"method": "r²SCAN", "program": "dft", "energy_above_hull_meV_per_atom": 16, "magnetic_order": "antiferromagnetic"}, "notes_on_the_results": {"notes": ["In the calculated order, spins are opposed in all of the Ir–Ir pairs at 3.57 Å. The real crystal's pattern can be another.", "It is an altermagnet, of d-wave type. No translation or inversion takes one spin's atoms to the other's, but a fourfold screw rotation does. So the two spins' bands are split, with a sign that changes across two surfaces through Γ. Of the orders that were searched, the best that isn't an altermagnet lies 4.5 meV per Ir higher. That compares the best order of each sort on the structure and k-points of the search's rougher runs, and so leaves out what each gains by relaxing. An order that alternates from cell to cell is no altermagnet. For each of the 3 distinct ways to double the cell, the one that is most like this order was also run, with no atom moved from this order's own relaxed structure. The lowest of those, which alternates across the (101) planes, lies 11 meV per Ir higher. The energy that is given for the best other order counts the lowest of the doubled cells too.", "The splittings leave out spin–orbit coupling, and are between each band and the same band of the other spin at its k-point. A mean splitting is over a mesh of 1,009 k-points that is skewed to keep off the planes where symmetry allows no splitting. The largest splitting found in the top 1 eV of the filled states is 0.37 eV, between −0.17 and +0.20 eV from the Fermi level, at a point near k = (0.75, 0, 0.08). Bands are paired in order of energy, which understates a splitting where they cross. By BoltzTraP2, at 300 K and with one relaxation time for both spins, a current is polarised by 4% at most, which is less than the k-mesh resolves. Here k is in the reciprocal axes of the conventional cell. Spin–orbit coupling can quench or turn the moments of Ir, so the real order is unsure.", "The remaining notes are on the crystal's structure and ground state.", "The crystal lies 16 meV per atom above another structure of this formula, one from our own calculations in space group P2/m."]}, "run_times": {"this_property": ["r²SCAN single point with band energies (12 atoms, 9×9×9 k-mesh, bands at 504 k-points, spin-polarised): 45 s on 16 vCPUs (AMD EPYC).", "BoltzTraP2, band interpolation and Boltzmann transport for one spin (12 atoms, 6 bands, 280 irreducible k-points): 3 s on 16 vCPUs (Intel Xeon).", "r²SCAN single point, 5 runs (spin-polarised): from 14 s (12 atoms, 360 k-points) to 31 s (24 atoms, 180 k-points) on 16 vCPUs (AMD EPYC), summing to 1.9 min.", "Together these used 43 vCPU-minutes."]}}